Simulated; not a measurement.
{"formula": "Y6Si2PSe3", "space_group": "C2/m", "property": "Bader charges", "method": {"name": "r²SCAN, with Bader's analysis of the density", "program": "our DFT code", "known_error": "In our tests on over 100 crystals, our DFT code's and VASP's mean charges of an element differed by 0.01 e in the median, and by about 0.3 e at most, in perchlorates, where our DFT code's match a calculation with all the electrons."}, "notes": ["Sites are numbered by element in the order of the structure's list, and are given only where an element's atoms differ by 0.05 e or more.", "A Bader charge is not an oxidation state: in a salt it's usually smaller, and in an alloy it also counts how the atoms share the space.", "Our own script averages the atoms' charges, and gives any maximum of the density on a bond between two like atoms of a non-metal or metalloid to those atoms.", "Electrons between the atoms, as in an electride, count as an atom's unless the density has a maximum there."], "values": {"mean_charges_e": {"Y": 1.77, "Si": -2.11, "P": -1.97, "Se": -1.48}, "charges_of_unlike_sites_e": {"Y1": 1.77, "Y2": 1.75, "Y3": 1.81}, "mean_basin_volumes_Å3": {"Y": 15.9, "Si": 33.8, "P": 31.6, "Se": 32.9}}, "structure": {"cell": {"a": 17.941, "b": 4.086, "c": 8.233, "beta": 103.8}, "sites": [["Y", "4i", 0.1627, 0, 0.0922], ["Y", "4i", 0.1697, 0, 0.5752], ["Y", "4i", 0.4951, 0, 0.7602], ["Si", "4i", 0.3338, 0, 0.668], ["P", "2a", 0, 0, 0], ["Se", "2c", 0, 0, 0.5], ["Se", "4i", 0.3346, 0, 0.1657]], "relaxed_in": "r²SCAN", "starting_structure": "a calculated one from the Alexandria database"}, "ground_state": {"method": "r²SCAN", "program": "our DFT code", "energy_above_hull_meV_per_atom": 3, "magnetic_order": "none"}, "run_times": {"this_property": ["Our DFT code, r²SCAN single point with Bader charges (12 atoms, 288 k-points): 13 s on 16 vCPUs (AMD EPYC)."]}}